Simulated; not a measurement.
{"formula": "Rb3TlCd2F9", "space_group": "P-3m1", "property": "relaxed structure and formation energy", "method": {"name": "r²SCAN", "program": "our DFT code", "known_error": "On oxides and halides in our tests, it missed measured formation enthalpies by 0.07 eV per atom and volumes by 1% on average. Its competing phases and elements may have used any of our builds. Put on one zero, their energies agreed within 0.13 meV per atom in nine of ten, but about one magnetic run in fifty ended in another state."}, "notes": ["A learned potential took the relaxation's first steps, and DFT finished it. No distortion of lower symmetry was looked for, except any that an order of spins or orbitals brings, so the crystal may be unstable against one.", "The values with spin–orbit coupling rest on a further run, with no atom moved. All the others leave it out. In our tests on six compounds, our DFT code and VASP differed by 0.01 eV per atom on average in the coupling's effect on the formation energy.", "The hull is built from a list of measured and predicted phases of these elements, in the same method. Most of those were relaxed by a learned potential and then loosely by DFT, which in a few left the potential's cell as it was.", "Without spin–orbit coupling, which lowers free atoms of Tl, Pb, Bi and Po, the cohesive energy is too high.", "The states at the Fermi level are averaged over about 0.1 eV.", "A label such as Rb1 counts that element's sites, in the structure's order.", "The formation energy is relative to bcc Rb, hcp Tl, hcp Cd and F₂ molecules.", "Our list of phases has no other structure of this formula, so none was compared."], "caution": "Some of these results are doubtful; see the notes after them.", "structure": {"cell": {"a": 6.353, "c": 7.813}, "sites": [["Rb", "1a", 0, 0, 0], ["Rb", "2d", "1/3", "2/3", 0.3316], ["Tl", "1b", 0, 0, 0.5], ["Cd", "2d", "1/3", "2/3", 0.8419], ["F", "3e", 0.5, 0, 0], ["F", "6i", 0.1721, 0.8279, 0.6748]], "relaxed_in": "r²SCAN", "before_relaxation": {"source": "a calculated one from the Alexandria database", "space_group": "P-3m1", "cell": {"a": 6.47, "c": 7.949}, "sites": [["Rb", "1a", 0, 0, 0], ["Rb", "2d", "1/3", "2/3", 0.3323], ["Tl", "1b", 0, 0, 0.5], ["Cd", "2d", "1/3", "2/3", 0.8412], ["F", "3e", 0.5, 0, 0], ["F", "6i", 0.1718, 0.8282, 0.6739]]}}, "values": {"formation_energy_eV_per_atom": -2.558, "energy_above_hull_meV_per_atom": 61, "cohesive_energy_eV_per_atom": 3.52, "band_gap_eV": 0.0, "states_at_fermi_level_per_eV_per_atom": 0.18, "unenhanced_sommerfeld_coefficient_mJ_per_K2_per_mol_of_atoms": 0.41, "density_g_per_cm3": 5.21, "volume_Å3_per_atom": 18.21, "magnetic_order": "none", "formation_energy_with_spin_orbit_eV_per_atom": -2.546, "band_gap_with_spin_orbit_eV": 0.0, "states_at_fermi_level_with_spin_orbit_per_eV_per_atom": 0.18, "dimensions_of_bonding": 3, "is_polar": false, "nearest_neighbours_Å": {"Cd–F": 2.2, "Tl–F": 2.33, "Rb–F": 3.17}, "neighbours": {"Rb1": "12 F (6 at 3.17 and 6 at 3.18 Å) [RbF₁₂ cuboctahedron]", "Rb2": "12 F (3 at 3.17, 6 at 3.18 and 3 at 3.21 Å) [RbF₁₂ cuboctahedron]", "Tl": "6 F at 2.33 Å [TlF₆ octahedron]", "Cd": "6 F (3 at 2.20 and 3 at 2.21 Å) [CdF₆ octahedron]", "F1": "2 Cd at 2.21 Å (180° apart) and 4 Rb (2 at 3.17 and 2 at 3.18 Å)", "F2": "1 Cd at 2.20 Å, 1 Tl at 2.33 Å (Cd–F–Tl 179°) and 4 Rb (1 at 3.17, 2 at 3.18 and 1 at 3.21 Å)"}, "shortest_distances_of_other_pairs_Å": {"Rb–Cd": 3.83, "Rb–Tl": 3.9}, "lowest_mixture_of_other_formulas": [{"formula": "RbCdF3", "space_group": "Pm-3m", "share_of_atoms": 0.667, "formation_energy_eV_per_atom": -2.712, "structure_is_from": "the Materials Project"}, {"formula": "Rb2TlF5", "space_group": "Pnma", "share_of_atoms": 0.267, "formation_energy_eV_per_atom": -2.572, "structure_is_from": "Alexandria"}, {"formula": "TlF", "space_group": "Pbcm", "share_of_atoms": 0.067, "formation_energy_eV_per_atom": -1.882, "structure_is_from": "the Materials Project"}], "energy_above_that_mixture_meV_per_atom": 61}, "notes_on_the_results": {"notes": ["Through its 6 F, Tl shares corners with 6 Cd. Through its 6 F, Cd shares corners with 3 Tl and 3 Cd (Cd–F–Cd 180°). That count leaves out Rb.", "No lower state came from starting with parallel spins.", "Its Fermi level lies about 1.0 eV above a gap of about 1.8 eV, with 1 electron between them for every 15 atoms, and about 0.3 eV below a gap of about 2.2 eV, with 1 hole between them for every 15 atoms.", "In our runs, under 1% of the halogen-rich crystals that began from a measured structure were metals without moments. So the real crystal may distort, split its valences or take moments, and have a gap, though HSE06 seldom opened one in such a metal's own structure."]}, "run_times": {"relaxation_and_ground_state": ["The learned potential PET-MAD, first guess at the structure, which DFT may not use (15 atoms): 12 s on 4 vCPUs (Intel Xeon).", "Our DFT code, r²SCAN single point, 4 runs (15 atoms): from 12 s (36 k-points, spin-polarised) to 29 s (135 k-points, spin-polarised, light settings) on 4 vCPUs (Intel Xeon), summing to 77 s.", "Our DFT code, r²SCAN single point (15 atoms, 448 k-points): 15 s on 16 vCPUs (Intel Xeon).", "Our DFT code, r²SCAN relaxation (15 atoms, 144 k-points, 5 steps): 12 s on 16 vCPUs (Intel Xeon).", "Our DFT code, r²SCAN single point with band energies (15 atoms, 144 k-points, bands at 117 k-points): 14 s on 16 vCPUs (Intel Xeon).", "Our DFT code, r²SCAN single point with density of states (15 atoms, 100 k-points, 800-point k-mesh for the density of states): 11 s on 16 vCPUs (Intel Xeon).", "Our DFT code, r²SCAN+SOC single point with density of states (15 atoms, 100 k-points, 800-point k-mesh for the density of states): 49 s on 16 vCPUs (Intel Xeon).", "Together these used 33 vCPU-minutes."]}}